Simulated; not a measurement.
{"formula": "ScMoO4", "space_group": "Pbcn", "property": "band gap and magnetic moments under pressure", "method": {"name": "r²SCAN+U (U = 2.7 eV on Mo), from cells of slightly less and more volume with the shape and atoms relaxed, at 0 K", "program": "dft", "known_error": "In our tests of r²SCAN on nine mostly stiff crystals without moments, the gap's dE/d ln V was on average 1.0 eV from the measured one and its dE/dP 7 meV per GPa, though a soft crystal's error per GPa can be many times that, and those tests say nothing of a magnet's slopes."}, "notes": ["The remaining notes are on the crystal's structure and ground state.", "The gap in r²SCAN+U may be too narrow, but a U on Mo or W can also open a gap in a crystal that is really a metal.", "r²SCAN+U can choose the wrong magnetic order, or give one to a crystal that really has none.", "A U can give moments to a compound with one d electron that really has none, as it does the metal SrVO₃, and VO₂, whose ions really pair."], "structure": {"cell": {"a": 4.747, "b": 5.75, "c": 10.144}, "sites": [["Sc", "4a", 0, 0, 0], ["Mo", "4c", 0, 0.3385, 0.25], ["O", "8d", 0.2041, 0.281, 0.0925], ["O", "8d", 0.2389, 0.0553, 0.3263]], "relaxed_in": "r²SCAN+U (U = 2.7 eV on Mo)", "starting_structure": "a calculated one from the Alexandria database"}, "values": {"gap_slope_with_pressure_meV_per_GPa": -11.8, "gap_slope_with_log_volume_eV": 2.17, "least_direct_gap_slope_with_log_volume_eV": 1.01, "log_moment_slope_with_log_volume": 0.32, "hydrostatic_bulk_modulus_GPa": 184}, "ground_state": {"method": "r²SCAN+U", "program": "dft", "energy_above_hull_meV_per_atom": 37, "band_gap_eV": 1.11, "magnetic_order": "antiferromagnetic"}, "notes_on_the_results": {"notes": ["With 2% less and more volume (steps of 0.02 in ln V), and the shape and atoms relaxed, in the same magnetic order, the pressure changes by +3.84 and −3.50 GPa, which is a bulk modulus of 184 GPa. Each 1% of volume changes a by 0.38%, b by 0.38% and c by 0.24%.", "The r²SCAN+U gap changes by −44 meV when squeezed and by +43 meV when stretched, so dE/d ln V is 2.17 eV and dE/dP is −11.8 meV per GPa.", "The least direct gap changes by −20 meV when squeezed and by +20 meV when stretched, so its dE/d ln V is 1.01 eV and its dE/dP is −5.5 meV per GPa.", "The integral of the spin density's size, which is 0.18 μB per atom, changes by −0.60% when squeezed and by +0.67% when stretched, so d ln m/d ln V is 0.32."]}, "run_times": {"this_property": ["r²SCAN+U relaxation in a fixed cell, 6 runs (24 atoms, 144 k-points, spin-polarised): from 59 s (3 steps) to 87 s (5 steps) on 16 vCPUs (AMD EPYC), summing to 7.5 min.", "r²SCAN+U single point with band energies, 3 runs (24 atoms, 144 k-points, bands at 74 k-points, spin-polarised): 43 to 57 s each on 16 vCPUs (AMD EPYC), summing to 2.6 min.", "Together these used 2.7 vCPU-hours."]}}